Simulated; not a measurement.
{"formula": "YAlSe3", "space_group": "Pm", "property": "piezoelectric response", "method": {"name": "r²SCAN+rVV10, from the Berry phases and stresses of strained cells, the Born charges and the vibrations at Γ, at 0 K, with the response to a field in r²SCAN", "program": "dft", "known_error": "In our tests of r²SCAN on three crystals like wurtzite, d₃₃ was 2 to 20% from the measured one, and a soft crystal's coefficients, or those whose electrons' and atoms' parts largely cancel, can be much further off."}, "notes": ["The coefficients are the independent ones of one domain, in Voigt's notation, with x along a and y in the plane of a and b. e is for a held strain, and d for a free crystal. Both change sign in the inverted crystal.", "The remaining notes are on the crystal's structure and ground state.", "The gap in r²SCAN+rVV10 is typically 20 to 30% too narrow, by our tests."], "structure": {"cell": {"a": 7.256, "b": 3.887, "c": 10.224, "beta": 105.87}, "sites": [["Y", "1a", 0, 0, 0], ["Y", "1a", 0.0009, 0, 0.3758], ["Al", "1b", 0.2121, 0.5, 0.6527], ["Al", "1b", 0.5685, 0.5, 0.0159], ["Se", "1a", 0.3619, 0, 0.5849], ["Se", "1a", 0.6326, 0, 0.1611], ["Se", "1b", 0.127, 0.5, 0.2147], ["Se", "1b", 0.2325, 0.5, 0.8936], ["Se", "1b", 0.7407, 0.5, 0.8547], ["Se", "1b", 0.8812, 0.5, 0.5307]], "relaxed_in": "r²SCAN+rVV10", "starting_structure": "a calculated one from the Alexandria database"}, "values": {"largest_longitudinal_e_C_per_m2": 0.27, "largest_longitudinal_d_pC_per_N": 11.4, "largest_shear_d_pC_per_N": 19.7, "size_of_hydrostatic_d_pC_per_N": 5.7, "largest_longitudinal_g_mV_m_per_N": 92.0, "largest_thickness_coupling_k2_percent": 1.5, "largest_shear_thickness_coupling_k2_percent": 5.0, "largest_clamped_film_e31f_C_per_m2": 0.68, "largest_harvesting_figure_GPa": 4.0, "e_C_per_m2": {"e11": 0.02, "e12": -0.59, "e13": -0.44, "e15": -0.24, "e24": -0.01, "e26": 0.01, "e31": -0.07, "e32": 0.22, "e33": 0.16, "e35": 0.05}, "d_pC_per_N": {"d11": 5.8, "d12": -5.8, "d13": -5.6, "d15": -18.2, "d24": -0.6, "d26": 1.4, "d31": -3.5, "d32": 2.3, "d33": 2.6, "d35": 4.1}, "elastic_constants_GPa": {"C11": 46.7, "C12": 11.9, "C13": 19.5, "C22": 102, "C23": 13.5, "C33": 69.5, "C44": 19.6, "C55": 13.4, "C66": 12.2, "C15": 4.2, "C25": -0.1, "C35": 4.4, "C46": 3.6}}, "ground_state": {"method": "r²SCAN+rVV10", "program": "dft", "energy_above_hull_meV_per_atom": 25, "magnetic_order": "none"}, "notes_on_the_results": {"notes": ["The longitudinal e is largest in size along (x, y, z) = (0.79, 0.00, 0.61), at −0.27 C/m². Of that, +0.25 comes from the electrons with the atoms held, and −0.52 from the atoms' shifts.", "A plate's most nearly longitudinal thickness vibration has a coupling k² of up to 1.5%, with the plate's normal along (x, y, z) = (0.82, 0.00, 0.58). Along it, the static permittivity with the cell held is 10.5, and the stiffness against stretching is 57 GPa. A shear thickness vibration's k² is up to 5.0%, with the normal along (x, y, z) = (0.99, 0.00, 0.16). Its motion is along (x, y, z) = (−0.27, 0.00, 0.96), with an e of 0.28 C/m² in size and a stiffness at zero field of 13.6 GPa. The static permittivity along that normal is 11.9.", "In a film that its substrate holds in the plane, the transverse coefficient e₃₁,f, which is the charge on its faces for a stretch in the plane, is up to 0.68 C/m² in size, with the film's normal along (x, y, z) = (−0.95, 0.00, 0.31). With that normal, e₃₁,f is +0.68 C/m² for a stretch along (x, y, z) = (0.00, 1.00, 0.00), against +0.65 for one across that. Of the +0.68, +0.05 comes from the electrons with the atoms held, and +0.63 from the atoms' shifts, to which the vibration at 33 cm⁻¹ (73% Se and 22% Y, by kinetic energy) gives +0.52. The harvesting figure e₃₁,f²/ε is up to 4.0 GPa, with the normal along (x, y, z) = (−0.95, 0.00, 0.32), where the film's relative permittivity is 12.8.", "In size, the largest longitudinal d is 11.4 pC/N, along (x, y, z) = (−0.90, 0.00, 0.43). The largest voltage coefficient g of a plate with electrodes on its faces, which is d over the free crystal's permittivity, both along its normal, is 92.0 mV m/N, along (x, y, z) = (−0.89, 0.00, 0.45). The largest shear coefficient of any cut is 19.7 pC/N in size, with the field along (x, y, z) = (0.99, 0.00, 0.16), and the shear in a plane that contains the field. The hydrostatic coefficient, which is the polarisation that an equal pressure on all sides gives, is 5.7 pC/N in size."]}, "run_times": {"this_property": ["r²SCAN+rVV10 finite-difference Γ-point phonons with their ground state (10 atoms, 60 k-points): 9 s on one H100 GPU.", "r²SCAN DFPT permittivity and Born charges with their ground state (10 atoms, 60 k-points, further k-points of its own for the field's response): 5 s on one H100 GPU.", "r²SCAN+rVV10 single point with Berry-phase polarisation, 5 runs (10 atoms, 84 k-points): 55 to 82 s each on 4 vCPUs, summing to 5.8 min.", "r²SCAN+rVV10 single point with Berry-phase polarisation, 4 runs (10 atoms, 84 k-points): 30 to 71 s each on 16 vCPUs, summing to 3.6 min.", "Together these used 81 vCPU-minutes and 14 s of an H100."]}}